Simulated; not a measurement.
{"formula": "AuAsTe", "space_group": "Pca2_1", "property": "Seebeck coefficient against doping and temperature", "of": {"carriers": "holes"}, "method": {"name": "Boltzmann equation at a constant relaxation time, on HSE06's bands with spin–orbit coupling, as our own script fitted them to its levels and r²SCAN's", "program": "The DFT code and BoltzTraP2 26.3.1", "known_error": "In our tests on 16 doped crystals with gaps under 1 eV in r²SCAN, it missed 66 measured coefficients by 20 μV/K in the median, and nine in ten by under 70. Our checks add no k-points between the lines that a note describes, so a value can occasionally be off by several times what they show, above all where many bands cross near an edge, as in a supercell."}, "notes": ["Each mass is that of one parabolic band with as many holes and the same conductivity or Seebeck coefficient. Those are of the holes alone, and count the undoped crystal's own among them.", "The values without an axis are for grains of all orientations side by side.", "While one sign of carrier conducts, the coefficient depends on how the relaxation time changes with energy, and not on its length. The second set of values has scattering in proportion to the density of states, which in doped crystals missed measurements by more, nearly always falling short, and sometimes had the wrong sign.", "The highest power factor is sought among the dopings of 10¹⁷ to 10²¹ per cm³ that give the coefficient the carriers' own sign, and leave the Fermi level within 0.5 eV of the gap.", "Doping only moves the Fermi level in the static crystal's bands, which is crude at 10²¹ per cm³. Phonon drag and polarons are left out, and whether the crystal can be so doped or so heated isn't calculated.", "The remaining notes are on the crystal's structure and ground state.", "Without spin–orbit coupling, a narrow gap in r²SCAN+rVV10 of a compound of Sb, Te, Hg or Tl can be too wide as well as too narrow."], "caution": "Some of these results are doubtful; see the notes after them.", "values": {"net_doping_per_cm3": [1e+18, 1e+19, 1e+20, 1e+21], "seebeck_coefficient_microvolt_per_K": {"300 K": [530, 336, 163, 48], "600 K": [630, 441, 250, 95], "900 K": [90, 467, 307, 136]}, "seebeck_coefficient_with_scattering_by_density_of_states_microvolt_per_K": {"300 K": [418, 230, 93, 23], "600 K": [522, 354, 173, 43], "900 K": [-254, 314, 229, 72]}, "seebeck_coefficient_by_axis_microvolt_per_K": {"a": {"300 K": [542, 348, 174, 54], "600 K": [646, 454, 263, 100], "900 K": [234, 486, 313, 133]}, "b": {"300 K": [500, 308, 143, 33], "600 K": [603, 414, 226, 78], "900 K": [15, 437, 284, 122]}, "c": {"300 K": [558, 360, 171, 52], "600 K": [637, 452, 258, 102], "900 K": [13, 467, 318, 148]}}, "conductivity_over_relaxation_time_1e18_per_ohm_m_s": {"300 K": [0.069, 0.68, 6.3, 44], "600 K": [0.056, 0.55, 5.3, 41], "900 K": [0.16, 0.48, 4.5, 37]}, "conductivity_over_relaxation_time_by_axis_1e18_per_ohm_m_s": {"a": {"300 K": [0.073, 0.73, 7.0, 59], "600 K": [0.066, 0.65, 6.4, 55], "900 K": [0.16, 0.59, 5.7, 49]}, "b": {"300 K": [0.081, 0.78, 6.3, 32], "600 K": [0.052, 0.51, 4.7, 29], "900 K": [0.14, 0.4, 3.7, 26]}, "c": {"300 K": [0.054, 0.54, 5.5, 42], "600 K": [0.05, 0.49, 4.8, 39], "900 K": [0.17, 0.46, 4.3, 37]}}, "undoped_seebeck_coefficient_microvolt_per_K": {"600 K": -148, "900 K": -108}, "undoped_seebeck_coefficient_with_scattering_by_density_of_states_microvolt_per_K": {"600 K": -494, "900 K": -343}, "undoped_seebeck_coefficient_by_axis_microvolt_per_K": {"a": {"600 K": 25, "900 K": 40}, "b": {"600 K": -167, "900 K": -176}, "c": {"600 K": -275, "900 K": -176}}, "undoped_conductivity_over_relaxation_time_1e18_per_ohm_m_s": {"600 K": 0.0083, "900 K": 0.16}, "undoped_conductivity_over_relaxation_time_by_axis_1e18_per_ohm_m_s": {"a": {"600 K": 0.0077, "900 K": 0.15}, "b": {"600 K": 0.0078, "900 K": 0.15}, "c": {"600 K": 0.0094, "900 K": 0.18}}, "undoped_carriers_of_each_sign_per_cm3": {"600 K": 5.6e+16, "900 K": 1.3e+18}, "fermi_level_below_the_valence_band_top_eV": {"300 K": [-0.08, -0.02, 0.05, 0.21], "600 K": [-0.24, -0.12, 0.01, 0.2], "900 K": [-0.38, -0.25, -0.06, 0.17]}, "conductivity_mass_in_electron_masses": {"300 K": [0.41, 0.41, 0.45, 0.64], "600 K": [0.51, 0.51, 0.53, 0.68], "900 K": [0.61, 0.61, 0.62, 0.75]}, "seebeck_mass_in_electron_masses": {"300 K": [1.3, 1.4, 1.5, 1.6], "600 K": [1.5, 1.5, 1.6, 1.7], "900 K": [1.6, 1.7, 1.7, 1.8]}, "highest_power_factor_over_relaxation_time_1e10_W_per_m_K2_s": {"300 K": 17, "600 K": 43, "900 K": 70}, "doping_at_that_power_factor_per_cm3": {"300 K": 2e+20, "600 K": 4e+20, "900 K": 8e+20}, "seebeck_coefficient_at_that_power_factor_microvolt_per_K": {"300 K": 134, "600 K": 150, "900 K": 153}, "gap_of_these_bands_eV": 0.72}, "structure": {"cell": {"a": 8.308, "b": 6.221, "c": 6.029}, "sites": [["Au", "4a", 0.0042, 0.2318, 0], ["As", "4a", 0.103, 0.1261, 0.3799], ["Te", "4a", 0.1007, 0.636, 0.0986]], "relaxed_in": "r²SCAN+rVV10", "starting_structure": "a calculated one from the Alexandria database"}, "ground_state": {"method": "r²SCAN+rVV10", "program": "dft", "energy_above_hull_meV_per_atom": 33, "magnetic_order": "none"}, "notes_on_the_results": {"notes": ["The bands are r²SCAN's, corrected by a fit to HSE06's own levels at 38 k-points. Near the edges the fit misses a point that is left out of it by about 5 meV, on average.", "The bands have a gap of 0.72 eV, against a gap of 0.51 eV in r²SCAN with spin–orbit coupling. HSE06 was made self-consistent on a thin k-mesh, which can widen a narrow gap by about 0.05 eV.", "Within 0.3 eV of their top, the valence bands have maxima at a point near k = (0, 0.32, 0) (2 valleys), at a point near k = (0, 0.08, 0.3) (2 valleys, in one spin–orbit branch, 0.03 eV lower), at a point near k = (0, 0, 0.3) (2 valleys, in one spin–orbit branch, 0.04 eV lower), at a point near k = (0.04, 0.5, 0.45) (2 valleys, 0.13 eV lower) and further off at other points. Here k is in the reciprocal axes of the conventional cell. Valleys with a barrier of under 15 meV between them count as one. Where the coupling parts the spins, a valley that is named for a point may lie beside it. Where two bands cross, the interpolation can make the crossing look like a valley.", "The sums count the calculated bands' states within 1.2 eV of the band edges, with BoltzTraP2's limit on the Fermi function's argument (fd._FD_XMAX) set to 60. For the second set, our script finds the mean squared velocity at each energy in bins of 0.005 meV, on up to eight randomly shifted k-meshes.", "BoltzTraP2 interpolated the bands from 1,448 k-points that symmetry leaves distinct, and misses further points near the edges by about 4 meV. The crystal's lattice planes lie up to 8.3 Å apart, so each k-point near a band edge was put on a line of 12 across the zone, at right angles to those planes. As a check, the sums were repeated with lines of half as many, and with a Fourier series that is smoother from one line to the next, each time with other random shifts. That changes the given tables of Seebeck coefficients and conductivities by 2% or less, with a coefficient's size taken as at least 86 μV/K and at most 500.", "The undoped crystal's own electrons and holes change the coefficient by 10 μV/K or more up to 10¹⁹ per cm³ at 900 K, and the second set's often at heavier doping and lower temperature too. Those values hang on the gap, and on giving electrons and holes the same relaxation time.", "The undoped values hang on the gap, and the coefficient above all on the assumption that electrons and holes have the same relaxation time. At 600 K they hold only for a perfect crystal, since a real one's defects can outnumber so few carriers. At 300 K so few carriers cross the gap that they aren't given."]}, "run_times": {"this_property": ["r²SCAN single point, 2 runs (12 atoms): 16 s (36 k-points) and 33 s (108 k-points) on 4 vCPUs (AMD EPYC).", "r²SCAN single point with band energies (12 atoms, 72 k-points, bands at 109 k-points): 27 s on 16 vCPUs (AMD EPYC).", "r²SCAN single point with band energies, 2 runs (12 atoms, 72 k-points): 42 s (bands at 47 k-points) and 49 s (bands at 30 k-points) on 4 vCPUs (AMD EPYC).", "r²SCAN+SOC single point with band energies, 12 runs (12 atoms, 72 k-points): from 13 s (bands at 8 k-points) to 1.9 min (bands at 64 k-points) on 16 vCPUs, summing to 12 min.", "Gaussian-process model of a hybrid's correction to the bands, 3 runs: 3 to 4 s each on 4 vCPUs (Intel Xeon), summing to 11 s.", "HSE06+SOC single point with band energies, 5 runs (12 atoms, 18 k-points, bands at 6 k-points, light settings): 2.1 to 3.2 min each on 32 vCPUs (Intel Xeon), summing to 14 min.", "r²SCAN+SOC single point with band energies, 13 runs (12 atoms, 72 k-points): from 1.7 min (bands at 73 k-points) to 6.3 min (bands at 74 k-points) on 16 vCPUs (Intel Xeon), summing to 39 min.", "BoltzTraP2, band interpolation and Boltzmann transport, 3 runs (12 atoms, 18 bands): from 27 s (1,448 irreducible k-points) to 48 s (1,206 irreducible k-points) on 4 vCPUs, summing to 1.9 min.", "BoltzTraP2, band interpolation and search for valleys (12 atoms, 18 bands, 495 irreducible k-points): 10 s on 4 vCPUs (AMD EPYC).", "Together these used 21 vCPU-hours."]}}